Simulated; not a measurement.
{"formula": "NaCoCl4", "space_group": "P-1", "property": "magnetic ground state among collinear orders", "method": {"name": "r²SCAN+U (U = 2.3 eV on Co)", "program": "dft", "known_error": "On oxides and halides with a U in our tests, it told rightly whether a magnet has a net moment or is an antiferromagnet in 158 of 184, missed measured ordered moments by 0.3 μB on average, and gave an order to 10 of 11 that really have none. Its competing phases and elements may have used any of our builds. Put on one zero, their energies agreed within 0.13 meV per atom in nine of ten, but about one magnetic run in fifty ended in another state."}, "notes": ["The moments are spins alone, and a site's is that within a sphere whose radius is about 0.4 of its atom's shortest bond.", "A label such as Cl4 counts that element's sites, in the structure's order.", "In our tests on five chlorides and bromides, the gap in r²SCAN with a U was up to 1.5 eV too narrow.", "With a U, an order of the d orbitals can distort a crystal far more than it really does."], "caution": "Some of these results are doubtful; see the notes after them.", "structure": {"cell": {"a": 6.057, "b": 6.981, "c": 8.061, "alpha": 103.16, "beta": 100.06, "gamma": 113.87}, "sites": [["Na", "2i", 0.1405, 0.3486, 0.1342], ["Co", "2i", 0.1813, 0.9095, 0.3672], ["Cl", "2i", 0.0569, 0.8799, 0.6304], ["Cl", "2i", 0.1601, 0.4295, 0.8169], ["Cl", "2i", 0.2924, 0.0112, 0.1353], ["Cl", "2i", 0.4317, 0.7399, 0.4275]], "relaxed_in": "r²SCAN+U (U = 2.3 eV on Co)", "starting_structure": "a calculated one from the Alexandria database"}, "values": {"magnetic_order": "antiferromagnetic", "kind_of_order_is_decided_in_this_method": true, "net_moment_μB_per_formula_unit": 0.0, "site_moments_μB": {"Co": [2.94, -2.94], "Cl4": [0.19, -0.19], "Cl3": [0.19, -0.19], "Cl2": [0.13, -0.13]}, "list_of_orders": [{"order": "the ground state's order (spins opposed in none of the Co–Co pairs at 3.61 Å, all at 3.70 Å, all at 6.26 Å and none at 6.52 Å)", "energy_meV_per_magnetic_atom": -7.6}, {"order": "spins opposed in none of the Co–Co pairs at 3.61 Å, none at 3.70 Å, all at 6.26 Å and half at 6.52 Å", "energy_meV_per_magnetic_atom": -5.4}, {"order": "spins opposed in none of the Co–Co pairs at 3.61 Å, all at 3.70 Å, all at 6.26 Å and all at 6.52 Å", "energy_meV_per_magnetic_atom": -5.3}, {"order": "spins opposed in none of the Co–Co pairs at 3.61 Å, none at 3.70 Å, none at 6.26 Å and all at 6.52 Å", "energy_meV_per_magnetic_atom": -4.1}, {"order": "parallel spins", "energy_meV_per_magnetic_atom": 0}, {"order": "spins opposed in all of the Co–Co pairs at 3.61 Å, all at 3.70 Å, none at 6.26 Å and half at 6.52 Å", "energy_meV_per_magnetic_atom": 0.7}]}, "ground_state": {"method": "r²SCAN+U", "program": "dft", "energy_above_hull_meV_per_atom": 100}, "notes_on_the_results": {"notes": ["By their coarse meshes of k-points, the list's energies can be several meV off.", "The crystal's relaxation began in space group C2/c with 12 atoms in the primitive cell, and didn't keep that symmetry.", "Another structure of this formula, one built by analogy with a form of NaFeCl₄, in space group P2_12_12_1, lies 23 meV per atom below the crystal.", "Spins are parallel out to 3.61 Å, and opposed in all of the Co–Co pairs at 3.70 Å. The spins form (1 0 −1) layers 1.9 to 3.2 Å apart, two up and two down.", "This is the lowest state found from 20 collinear starts. The list's distances and energies, per Co, are from rougher runs with fewer k-points, on one structure close to the final one. With the two compared states relaxed and with the full k-points, this state lies 6.6 meV per Co below parallel spins. The list leaves out further states.", "The electrons with a U may settle in several states, and this is the lowest that a search found in this cell. The orbitals with a U have less symmetry than the starting structure, and the atoms were free to follow."]}}